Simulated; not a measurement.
{"formula": "KOH·4H2O", "space_group": "P2_1/c", "property": "surface energy and band edges", "of": {"face": "(1 0 0)", "termination": "H, with OH2 at 0.57 Å beneath it as cut"}, "method": {"name": "r²SCAN+rVV10 on a slab, with HSE06 for the band edges that are marked so", "program": "dft", "known_error": "In our tests on ten faces, ionisation energies were on average 0.4 eV off in HSE06 and 0.8 in r²SCAN, and up to 1.1 and 1.7 too low (MgO), and seven faces' affinities 0.3 and 0.4 eV off on average, and up to 0.9 and 1.2; the surface energy is untested."}, "notes": ["The band edges are the crystal's own, and leave out the face's states in the gap.", "Layers, chains or molecules can stay where the learned potential left them, with forces under the limit, so the outer atoms' moves are unsure.", "The cut isn't flat, but goes round some atoms.", "The cut breaks only hydrogen bonds, 15.5 H···O (1.63 to 2.05 Å) per nm², for the two new faces together.", "The slab is bare and stoichiometric. A learned potential (PET-OMat) chose its cut and starting positions, from which r²SCAN+rVV10 relaxed it, with its middle held. A reconstruction may have been missed.", "The remaining notes are on the crystal's structure and ground state.", "The gap in r²SCAN+rVV10 is typically 20 to 30% too narrow, by our tests."], "caution": "Some of these results are doubtful; see the notes after them.", "values": {"surface_energy_J_per_m2": 0.31, "cleavage_energy_meV_per_A2": 39.2, "ionisation_energy_eV": 5.75, "electron_affinity_eV": 0.37, "ionisation_energy_hse06_eV": 6.56, "electron_affinity_hse06_eV": -0.11, "gap_at_face_eV": 4.87, "empty_surface_states_below_conduction_bottom_eV": 0.5, "tensile_surface_stress_averaged_over_directions_N_per_m": 0.4, "outer_atoms_move_out_from_slab_middle_A": {"H": 0.24}}, "structure": {"cell": {"a": 6.83, "b": 10.943, "c": 7.088, "beta": 98.21}, "sites": [["K", "4e", 0.0836, 0.1566, 0.1485], ["O", "4e", 0.0506, 0.0775, 0.7773], ["O", "4e", 0.1575, 0.6633, 0.0562], ["O", "4e", 0.3415, 0.1836, 0.4778], ["O", "4e", 0.3735, 0.6353, 0.5143], ["O", "4e", 0.4301, -0.0008, 0.717], ["H", "4e", 0.0298, 0.6027, 0.8426], ["H", "4e", 0.1789, 0.0552, 0.7431], ["H", "4e", 0.2393, 0.7364, 0.0458], ["H", "4e", 0.2535, 0.5998, 0.1094], ["H", "4e", 0.3849, 0.12, 0.5757], ["H", "4e", 0.4471, 0.2451, 0.4866], ["H", "4e", 0.3928, 0.5871, 0.3983], ["H", "4e", 0.4388, 0.585, 0.6239], ["H", "4e", 0.4767, 0.0483, 0.344]], "relaxed_in": "r²SCAN+rVV10", "starting_structure": "a measured one from the Crystallography Open Database", "slab": {"atoms": 180, "thickness_A": 20.3, "surface_cell": {"a": 7.09, "b": 10.94, "gamma": 90.0}}}, "ground_state": {"method": "r²SCAN+rVV10", "program": "dft", "energy_above_hull_meV_per_atom": 0, "magnetic_order": "none"}, "notes_on_the_results": {"notes": ["The lowest of the face's empty states lies only 0.87 eV under the vacuum level, and so may reach well outside the face.", "The remaining notes are on the crystal's structure and ground state.", "Its volume ends 6% smaller than in the measured structure from which it began. The calculation leaves out thermal and zero-point expansion."]}, "run_times": {"this_property": ["The learned potential PET-OMat, first guess at the structure, which DFT may not use (60 atoms): 19 s on 4 vCPUs (AMD EPYC).", "The learned potential PET-OMat, screening and relaxations of candidate slabs, 4 runs: from 4.6 min (at most 128 atoms, 1 face) to 23 min (at most 200 atoms, 7 faces) on 16 vCPUs, summing to 47 min.", "r²SCAN+rVV10 relaxation in a fixed cell, 9 runs (cell with vacuum): from 31 s (120 atoms, 6 k-points, 8 steps) to 2.4 min (300 atoms, 4 k-points, 8 steps) on 16 vCPUs (AMD EPYC), summing to 11 min.", "r²SCAN+rVV10 single point, 16 runs: from 6 s (60 atoms, 3×3×3 k-mesh) to 1.9 min (300 atoms, 6 k-points, cell with vacuum) on 16 vCPUs (AMD EPYC), summing to 8.1 min.", "r²SCAN+rVV10 single point with band energies, 6 runs: from 7 s (60 atoms, 12 k-points, bands at 1 k-point) to 3.0 min (300 atoms, 6 k-points, bands at 14 k-points, cell with vacuum) on 16 vCPUs (AMD EPYC), summing to 7.7 min.", "HSE06 single point with band energies (60 atoms, 12 k-points, bands at 1 k-point): 24 s on 16 vCPUs (AMD EPYC).", "HSE06 single point, 4 runs (cell with vacuum): from 16 s (60 atoms, 4 k-points) to 1.7 min (180 atoms, 2 k-points) on 16 vCPUs (AMD EPYC), summing to 4.8 min.", "Together these used 21 vCPU-hours.", "These runs were for 5 cuts of its faces together."]}}